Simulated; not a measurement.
{"material": "amorphous Sn₇₁Zr₂₉ oxide", "family": "amorphous oxide semiconductors", "design": {"base": "Sn", "second": "Zr", "second_percent": 29, "third": null, "third_percent": 0, "fourth": null, "fourth_percent": 0}, "nominal_atomic_percent": {"O": 66.67, "Sn": 23.67, "Zr": 9.67}, "method": "One cell of this glass, which learned potentials quenched from the melt and DFT then relaxed. One cell's values scatter about the glass's. Springs kept the hot anions from pairing. So fast a quench leaves more disorder than a real glass has, and the composition may really crystallise or unmix. VASP then calculated the cells in r²SCAN+rVV10 at one k-point, without spin. A cell counts as relaxed if no force is over 0.15 eV/Å. A learned potential proposes how the ions follow a strain or a field, and directions in which it slides are pinned. That can leave one cell's modulus a fifth too high. The moduli are Voigt's averages, an upper bound. Neighbours are counted within 1.32 times the cation's usual distance to its three nearest anions, and their means are over the cations. The mean bond length averages each kind of bond's median. The formation energy is from the elements' crystals and molecules, whose runs had their own cutoff and k-meshes, with no correction. The electrons' responses are plain r²SCAN's. ε∞ is from our DFT code, by perturbation theory on a 3×3×3 mesh, with the cells as VASP had relaxed them. The ions' part of κ is VASP's, with Born charges from a finite field at one k-point. The spectrum is VASP's, of independent electrons on a 3×3×3 mesh, with the empty bands raised by HSE06's shift. Tauc's line is fitted where α is 30,000 to 200,000 per cm, and no gap is given where it ends well below the cells' lowest transitions. The index is at 633 nm, from our DFT code's ε∞, with that spectrum's dispersion.", "check_against_measurements": {"summary": "Against measurements on dense films and bulk glasses of oxides and oxynitrides, this method's mean error, and its root-mean-square error in a change, were: density 1% low and 5% (45 cases); Young's modulus 18% low and 21% (29 cases); index 1% high and 3% (34 cases); dielectric constant κ 3% low and 37% (76 cases); Tauc gap 13% low and 23% (31 cases, and 1 with no value). Over amorphous materials of all sorts, they were 1% high and 2% for 50 bond lengths, and 1% high and 13% for 53 coordination numbers. No formation energy or thermal conductivity was compared. Those cases had ε∞ from VASP's finite field at one k-point, so the index and κ with our DFT code's ε∞ haven't been compared with measurements.", "properties": {"density": {"bar": "met", "least_change_taken_as_resolved": "12%"}, "Young's modulus": {"bar": "missed, with an error in a change of 21% (23% among films), against a bar of 11% and 64% for predicting no change", "least_change_taken_as_resolved": "26%"}, "refractive index": {"bar": "missed, with an error in a change of 4.1% among films, against a bar of 3.5% and 19% for predicting no change", "least_change_taken_as_resolved": "7%"}, "dielectric constant κ": {"bar": "missed, with an error in a change of 37% (45% among films), against a bar of 15% and 90% for predicting no change", "least_change_taken_as_resolved": "57%"}, "mean bond length": {"bar": "missed, with an error in a change of 2.7% among films, against a bar of 2% and 22% for predicting no change", "least_change_taken_as_resolved": "4%"}, "mean coordination number": {"bar": "missed, with an error in a change of 13% (15% among films), against a bar of 10% and 69% for predicting no change", "least_change_taken_as_resolved": "17%"}}}, "atoms_in_the_cell": {"O": 66, "Sn": 24, "Zr": 9}, "density_g_per_cm3": 6.075, "youngs_modulus_gpa": 149.573, "mean_coordination": 6.061, "mean_bond_length_angstrom": 2.092, "formation_energy_ev_per_atom": -2.242, "static_dielectric_constant": 14.785, "refractive_index": 2.089, "tauc_gap_ev": 3.421, "bulk_modulus_gpa": 132.781, "shear_modulus_gpa": 56.991, "electronic_dielectric_constant": 4.204, "hse06_gap_between_levels_at_gamma_ev": 3.062, "failures": [], "structure_from_the_learned_potential": {"cubic_cell_side_angstrom": 10.906, "positions_angstrom": {"O": [[10.375, 0.317, 7.295], [8.674, 8.987, 8.72], [4.259, 2.219, 1.06], [7.393, 10.812, 10.307], [3.796, 7.049, 7.243], [10.206, 10.106, 1.315], [8.838, 2.42, 6.227], [8.231, 5.45, 1.406], [0.013, 1.107, 4.349], [1.641, 3.589, 10.609], [10.483, 3.506, 7.762], [6.803, 6.406, 7.674], [9.726, 3.867, 3.872], [1.686, 10.614, 2.687], [4.997, 10.555, 10.003], [0.799, 6.698, 8.139], [7.604, 3.35, 8.636], [4.637, 10.838, 7.479], [10.518, 1.801, 1.865], [3.704, 2.591, 6.17], [0.993, 3.111, 5.475], [7.705, 0.459, 7.615], [10.618, 7.13, 2.578], [8.53, 6.883, 4.063], [4.699, 4.453, 2.877], [2.135, 8.169, 0.723], [1.494, 7.983, 5.656], [2.316, 10.862, 5.588], [4.3, 2.02, 9.358], [10.827, 9.278, 4.105], [3.395, 10.293, 0.904], [4.986, 4.447, 7.982], [3.597, 6.959, 9.98], [7.948, 9.146, 2.657], [8.446, 5.224, 6.279], [6.486, 5.82, 10.126], [1.293, 4.57, 2.379], [2.023, 1.538, 7.929], [6.141, 10.81, 4.858], [0.743, 6.206, 10.745], [5.134, 8.086, 1.838], [9.886, 0.903, 9.898], [3.348, 5.405, 4.886], [5.775, 7.708, 4.291], [8.51, 8.072, 0.188], [8.75, 10.567, 5.045], [9.259, 7.903, 6.273], [7.083, 2.802, 0.336], [4.428, 1.837, 3.93], [5.659, 0.146, 1.952], [0.298, 5.731, 5.504], [3.332, 5.815, 1.416], [2.536, 7.513, 3.254], [2.112, 4.655, 7.987], [6.226, 2.635, 5.761], [1.683, 0.759, 10.608], [2.227, 2.288, 2.56], [6.942, 8.921, 6.774], [5.978, 5.238, 5.404], [8.14, 1.256, 3.151], [9.843, 3.468, 10.233], [5.943, 8.263, 9.418], [3.975, 10.033, 3.876], [0.256, 9.199, 10.062], [2.864, 9.297, 9.278], [9.171, 5.707, 9.386]], "Sn": [[6.849, 4.241, 7.004], [4.652, 3.742, 4.754], [7.614, 1.34, 5.031], [6.026, 9.483, 3.22], [3.383, 3.172, 8.047], [3.202, 0.33, 9.123], [0.256, 2.123, 0.061], [1.297, 10.004, 0.796], [6.309, 10.074, 8.428], [10.03, 4.108, 5.799], [9.231, 9.928, 10.458], [1.989, 9.314, 4.222], [0.449, 2.914, 3.363], [7.971, 4.434, 10.615], [3.613, 0.744, 2.406], [7.849, 7.204, 9.354], [4.989, 6.379, 8.679], [8.613, 7.25, 2.057], [10.45, 7.405, 4.734], [0.872, 1.225, 6.2], [1.406, 6.488, 1.738], [3.064, 3.806, 1.484], [1.604, 7.742, 9.592], [8.919, 9.788, 6.831]], "Zr": [[7.234, 7.077, 5.683], [5.959, 1.26, 0.248], [4.322, 6.492, 3.236], [4.337, 8.688, 0.065], [9.689, 0.001, 3.16], [2.221, 6.228, 6.438], [0.31, 4.881, 9.225], [4.337, 0.57, 5.565], [9.115, 2.016, 8.318]]}}, "structure_relaxed_by_dft": {"cubic_cell_side_angstrom": 10.891, "positions_angstrom": {"O": [[10.368, 0.298, 7.292], [8.67, 8.969, 8.703], [4.264, 2.222, 1.058], [7.391, 10.797, 10.276], [3.817, 7.039, 7.211], [10.19, 10.076, 1.313], [8.843, 2.399, 6.211], [8.244, 5.446, 1.407], [0.008, 1.105, 4.352], [1.666, 3.576, 10.572], [10.465, 3.489, 7.75], [6.796, 6.396, 7.672], [9.707, 3.848, 3.854], [1.673, 10.604, 2.691], [4.989, 10.532, 9.997], [0.794, 6.703, 8.112], [7.593, 3.348, 8.627], [4.627, 10.828, 7.479], [10.523, 1.785, 1.865], [3.71, 2.589, 6.179], [1.01, 3.116, 5.467], [7.682, 0.465, 7.589], [10.606, 7.138, 2.567], [8.509, 6.878, 4.058], [4.685, 4.447, 2.873], [2.126, 8.16, 0.72], [1.505, 7.975, 5.649], [2.303, 10.845, 5.586], [4.301, 2.02, 9.357], [10.813, 9.27, 4.11], [3.382, 10.277, 0.909], [4.974, 4.438, 7.99], [3.578, 6.943, 9.96], [7.941, 9.143, 2.651], [8.425, 5.202, 6.262], [6.471, 5.802, 10.13], [1.279, 4.561, 2.356], [2.019, 1.532, 7.926], [6.121, 10.8, 4.856], [0.735, 6.201, 10.725], [5.135, 8.071, 1.834], [9.87, 0.911, 9.886], [3.324, 5.376, 4.875], [5.758, 7.699, 4.289], [8.498, 8.067, 0.188], [8.723, 10.543, 5.038], [9.249, 7.886, 6.27], [7.109, 2.785, 0.352], [4.423, 1.836, 3.933], [5.651, 0.137, 1.948], [0.294, 5.723, 5.488], [3.332, 5.81, 1.401], [2.54, 7.505, 3.244], [2.104, 4.652, 7.971], [6.233, 2.659, 5.746], [1.68, 0.757, 10.592], [2.237, 2.291, 2.559], [6.919, 8.907, 6.769], [5.95, 5.249, 5.4], [8.12, 1.246, 3.132], [9.848, 3.484, 10.233], [5.935, 8.251, 9.412], [3.968, 10.016, 3.886], [0.259, 9.199, 10.033], [2.863, 9.283, 9.249], [9.154, 5.699, 9.364]], "Sn": [[6.829, 4.246, 7.002], [4.646, 3.736, 4.75], [7.601, 1.342, 5.016], [6.022, 9.474, 3.222], [3.369, 3.167, 8.053], [3.196, 0.332, 9.124], [0.26, 2.128, 0.061], [1.292, 9.994, 0.801], [6.299, 10.059, 8.418], [10.013, 4.098, 5.779], [9.227, 9.913, 10.436], [1.989, 9.301, 4.215], [0.458, 2.909, 3.361], [7.97, 4.426, 10.611], [3.608, 0.746, 2.405], [7.835, 7.191, 9.351], [4.98, 6.374, 8.67], [8.605, 7.248, 2.056], [10.43, 7.394, 4.724], [0.863, 1.231, 6.196], [1.403, 6.477, 1.729], [3.061, 3.802, 1.464], [1.595, 7.739, 9.573], [8.91, 9.772, 6.821]], "Zr": [[7.211, 7.073, 5.681], [5.96, 1.259, 0.252], [4.32, 6.478, 3.236], [4.328, 8.669, 0.07], [9.676, 10.887, 3.151], [2.218, 6.217, 6.428], [0.308, 4.882, 9.2], [4.316, 0.562, 5.569], [9.092, 2.008, 8.305]]}}, "run_times": ["r²SCAN response to a field in our DFT code, 4 runs (99 to 102 atoms): 29 to 43 s each on one H100."]}